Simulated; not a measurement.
{"formula": "KNb2Cl11", "space_group": "P-1", "property": "relaxed structure and formation energy", "method": {"name": "r²SCAN+rVV10", "program": "dft", "known_error": "On layered crystals in our tests, it missed measured formation enthalpies by 0.08 eV per atom and volumes by 1.9% on average. Its competing phases and elements may have used any of our builds. Put on one zero, their energies agreed within 0.13 meV per atom in nine of ten, but about one magnetic run in fifty ended in another state."}, "notes": ["A learned potential took the relaxation's first steps, and DFT finished it. No distortion of lower symmetry was looked for, except any that an order of spins or orbitals brings, so the crystal may be unstable against one.", "The hull is built from a list of measured and predicted phases of these elements, in the same method. Most of those were relaxed by a learned potential and then loosely by DFT, which in a few left the potential's cell as it was.", "In our tests the cohesive energies of 22 transition metals missed by 0.4 eV per atom on average, and a compound carries its elements' errors in proportion.", "A label such as Nb1 counts that element's sites, in the structure's order.", "The formation energy is relative to bcc K, bcc Nb and Cl₂ molecules.", "Our list of phases has no other structure of this formula, so none was compared.", "The gap of a halide in r²SCAN+rVV10 is typically 25 to 35% too narrow, by our tests."], "values": {"formation_energy_eV_per_atom": -1.703, "energy_above_hull_meV_per_atom": 1, "cohesive_energy_eV_per_atom": 3.77, "band_gap_eV": 2.34, "gap_is_direct": true, "least_direct_gap_eV": 2.34, "density_g_per_cm3": 2.76, "volume_Å3_per_atom": 26.45, "magnetic_order": "none", "dimensions_of_bonding": 2, "is_polar": false, "nearest_neighbours_Å": {"Nb–Cl": 2.26, "K–Cl": 3.16}, "neighbours": {"K": "11 Cl at 3.16 to 3.73 Å [1 more Cl at 4.13 Å]", "Nb1 and Nb2": "6 Cl at 2.26 to 2.59 Å [NbCl₆ octahedron, uneven bonds, angles 78 to 102°]", "Cl1, Cl4, Cl5, Cl9 and Cl11": "1 Nb at 2.26 to 2.32 Å", "Cl2": "1 Nb at 2.37 Å and 2 K at 3.16 and 3.73 Å", "Cl3 and Cl10": "1 Nb at 2.36 Å and 2 K at 3.22 to 3.53 Å", "Cl6": "1 Nb at 2.51 Å and 4 K at 3.28 to 3.55 Å", "Cl7": "2 Nb at 2.55 and 2.59 Å (102° apart)", "Cl8": "1 Nb at 2.34 Å and 1 K at 3.31 Å"}, "shortest_distances_of_other_pairs_Å": {"Nb–Nb": 3.98}, "lowest_mixture_of_other_formulas": [{"formula": "KNbCl6", "space_group": "C2/c", "share_of_atoms": 0.571, "formation_energy_eV_per_atom": -1.798, "structure_is_by_analogy": true}, {"formula": "NbCl5", "space_group": "C2/m", "share_of_atoms": 0.429, "formation_energy_eV_per_atom": -1.579, "structure_is_from": "the Materials Project"}], "energy_above_that_mixture_meV_per_atom": 1}, "structure": {"cell": {"a": 6.678, "b": 6.829, "c": 16.9, "alpha": 79.16, "beta": 78.34, "gamma": 85.23}, "sites": [["K", "2i", 0.2436, 0.2416, 0.0099], ["Nb", "2i", 0.167, 0.6713, 0.1647], ["Nb", "2i", 0.3243, 0.8281, 0.5915], ["Cl", "2i", -0.0007, 0.8763, 0.6583], ["Cl", "2i", 0.048, 0.0363, 0.8518], ["Cl", "2i", 0.1029, 0.5149, 0.8489], ["Cl", "2i", 0.0885, 0.6376, 0.3038], ["Cl", "2i", 0.22, 0.7085, 0.4876], ["Cl", "2i", 0.2558, 0.7206, 0.0108], ["Cl", "2i", 0.314, 0.1689, 0.4994], ["Cl", "2i", 0.3809, 0.3814, 0.1676], ["Cl", "2i", 0.4151, 0.5213, 0.6552], ["Cl", "2i", 0.4499, 0.87, 0.1501], ["Cl", "2i", 0.4631, 0.9935, 0.6737]], "relaxed_in": "r²SCAN+rVV10", "before_relaxation": {"source": "a calculated one from the Materials Project", "space_group": "P-1", "cell": {"a": 6.92, "b": 6.987, "c": 17.292, "alpha": 79.38, "beta": 79.29, "gamma": 87.56}, "sites": [["K", "2i", 0.2474, 0.2486, 0.0041], ["Nb", "2i", 0.1764, 0.6781, 0.1591], ["Nb", "2i", 0.3276, 0.8262, 0.5891], ["Cl", "2i", 0.0172, 0.8776, 0.6538], ["Cl", "2i", 0.0403, 0.049, 0.8566], ["Cl", "2i", 0.0813, 0.5264, 0.8485], ["Cl", "2i", 0.1139, 0.6414, 0.2958], ["Cl", "2i", 0.2185, 0.7143, 0.4861], ["Cl", "2i", 0.2479, 0.7234, 0.0092], ["Cl", "2i", 0.3271, 0.1653, 0.5004], ["Cl", "2i", 0.3981, 0.4121, 0.1582], ["Cl", "2i", 0.3986, 0.5217, 0.6511], ["Cl", "2i", 0.4423, 0.8967, 0.1424], ["Cl", "2i", 0.4748, 0.9804, 0.6713]]}}, "notes_on_the_results": {"notes": ["Through its 6 Cl, Nb1 shares no corner. Through its 6 Cl, Nb2 shares an edge with 1 Nb. That count leaves out K.", "The strongest bonds, judged by their lengths, form layers and separate Nb₂Cl₁₀ groups, and the shortest contact between those is Cl–Cl at 3.45 Å.", "No moments survive from a start with parallel spins.", "The band gap is direct, at Γ."]}, "run_times": {"relaxation_and_ground_state": ["The learned potential PET-MAD, first guess at the structure, which DFT may not use (28 atoms): 11 s on 4 vCPUs (AMD EPYC).", "r²SCAN+rVV10 single point (28 atoms, 16 k-points, spin-polarised): 41 s on 4 vCPUs (Intel Xeon 6975P-C).", "r²SCAN+rVV10 relaxation (28 atoms, 16 k-points, 9 steps): 5 s on one H100 GPU.", "r²SCAN+rVV10 relaxation (28 atoms, 60 k-points, 2 steps): 29 s on 16 vCPUs (Intel Xeon).", "r²SCAN+rVV10 single point with band energies (28 atoms, 16 k-points, bands at 58 k-points): 54 s on 4 vCPUs (Intel Xeon 6975P-C).", "r²SCAN+rVV10 single point with band energies (28 atoms, 16 k-points, bands at 7 k-points): 3 s on one H100 GPU.", "Together these used 15 vCPU-minutes and 8 s of an H100."]}}